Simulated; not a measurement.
{"formula": "Hf3Ni", "space_group": "Pm-3n", "property": "relaxed structure and formation energy", "method": {"name": "r²SCAN", "program": "dft", "known_error": "On alloys and other crystals with few anions or none in our tests, it missed measured formation enthalpies by 0.05 eV per atom and volumes by 1.5% on average. Its competing phases and elements may have used any of our builds. Put on one zero, their energies agreed within 0.13 meV per atom in nine of ten, but about one magnetic run in fifty ended in another state."}, "notes": ["A learned potential took the relaxation's first steps, and DFT finished it. No distortion of lower symmetry was looked for, except any that an order of spins or orbitals brings, so the crystal may be unstable against one.", "The values with spin–orbit coupling rest on a further run, with no atom moved. All the others leave it out.", "The hull is built from a list of measured and predicted phases of these elements, in the same method. Most of those were relaxed by a learned potential and then loosely by DFT, which in a few left the potential's cell as it was.", "In our tests the cohesive energies of 22 transition metals missed by 0.4 eV per atom on average, and a compound carries its elements' errors in proportion.", "The states at the Fermi level are averaged over about 0.1 eV.", "The formation energy is relative to hcp Hf and ferromagnetic fcc Ni."], "caution": "Some of these results are doubtful; see the notes after them.", "values": {"formation_energy_eV_per_atom": -0.002, "energy_above_hull_meV_per_atom": 249, "cohesive_energy_eV_per_atom": 5.94, "band_gap_eV": 0.0, "states_at_fermi_level_per_eV_per_atom": 1.25, "unenhanced_sommerfeld_coefficient_mJ_per_K2_per_mol_of_atoms": 2.95, "density_g_per_cm3": 13.14, "volume_Å3_per_atom": 18.77, "magnetic_order": "none", "formation_energy_with_spin_orbit_eV_per_atom": -0.002, "band_gap_with_spin_orbit_eV": 0.0, "states_at_fermi_level_with_spin_orbit_per_eV_per_atom": 1.26, "dimensions_of_bonding": 3, "is_polar": false, "nearest_neighbours_Å": {"Hf–Hf": 2.66, "Hf–Ni": 2.97}, "neighbours": {"Hf": "10 Hf (2 at 2.66 and 8 at 3.25 Å) and 4 Ni at 2.97 Å", "Ni": "12 Hf at 2.97 Å [icosahedron]"}, "lowest_mixture_of_other_formulas": [{"formula": "HfNi", "space_group": "Cmcm", "share_of_atoms": 0.5, "formation_energy_eV_per_atom": -0.5, "structure_is_from": "the Materials Project"}, {"formula": "Hf", "share_of_atoms": 0.5}], "energy_above_that_mixture_meV_per_atom": 249}, "structure": {"cell": {"a": 5.315}, "sites": [["Hf", "6c", 0.25, 0, 0.5], ["Ni", "2a", 0, 0, 0]], "relaxed_in": "r²SCAN", "before_relaxation": {"source": "a guess, made by putting other elements into a known structure and scaling its cell", "space_group": "Pm-3n", "cell": {"a": 5.313}, "sites": [["Hf", "6c", 0.25, 0, 0.5], ["Ni", "2a", 0, 0, 0]]}}, "notes_on_the_results": {"notes": ["In a separate calculation of its elastic constants at 0 K, a strain lowered the structure's energy, so it came out mechanically unstable. These values are for it undistorted.", "Another structure of this formula, one from Alexandria in space group Cmcm, lies 233 meV per atom below the crystal. That structure has a formation energy of −0.235 eV per atom and 19.2 Å³ per atom, and is listed with 8 atoms in its primitive cell. On its own mesh of k-points, that structure's gap is zero in r²SCAN.", "No lower state came from starting with parallel or opposed spins. The first, coarse run had moments, which died in the relaxation."]}, "run_times": {"relaxation_and_ground_state": ["The learned potential PET-OMat, first guess at the structure, which DFT may not use (8 atoms): 10 s on 4 vCPUs (AMD EPYC).", "r²SCAN single point, 14 runs: from 12 s (8 atoms, 54 k-points, spin-polarised) to 2.3 min (16 atoms, 128 k-points, spin-polarised, light settings) on 4 vCPUs (Intel Xeon), summing to 9.5 min.", "r²SCAN single point, 2 runs (16 atoms, 128 k-points, spin-polarised, light settings): 22 to 25 s each on 16 vCPUs (Intel Xeon).", "r²SCAN relaxation, 2 runs (8 atoms, 256 k-points, spin-polarised, 4 steps): 39 to 44 s each on 4 vCPUs (Intel Xeon).", "r²SCAN single point with band energies (8 atoms, 500 k-points, bands at 68 k-points): 27 s on 4 vCPUs (Intel Xeon).", "r²SCAN single point with density of states (8 atoms, 128 k-points, 1,024-point k-mesh for the density of states): 15 s on 4 vCPUs (Intel Xeon).", "r²SCAN+SOC single point with density of states (8 atoms, 128 k-points, 1,024-point k-mesh for the density of states): 22 s on 16 vCPUs (Intel Xeon).", "Together these used 65 vCPU-minutes."]}}